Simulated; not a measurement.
{"formula": "K6ZnS4", "space_group": "P6_3mc", "property": "band gap", "method": {"name": "HSE06, without phonons or spin–orbit coupling, but for the values that name the coupling", "program": "dft", "known_error": "In our tests on 150 semiconductors to which it gave 1 to 4 eV, HSE06 missed the measured gap by 0.3 eV on average, and was up to about 1 eV too narrow in ionic ones."}, "structure": {"cell": {"a": 9.741, "c": 7.548}, "sites": [["K", "6c", 0.1471, 0.8529, 0], ["K", "6c", 0.4731, 0.5269, 0.3189], ["Zn", "2b", "1/3", "2/3", 0.7032], ["S", "2b", "1/3", "2/3", 0.0221], ["S", "6c", 0.1977, 0.8023, 0.6048]], "relaxed_in": "r²SCAN+rVV10", "starting_structure": "a calculated one from the Materials Project"}, "values": {"band_gap_eV": 2.99, "gap_type": "direct", "valence_top_at": "Γ", "conduction_bottom_at": "Γ", "least_direct_gap_eV": 2.99, "band_gap_with_spin_orbit_eV": 2.98}, "ground_state": {"method": "r²SCAN+rVV10", "program": "dft", "energy_above_hull_meV_per_atom": 0, "band_gap_eV": 2.28, "magnetic_order": "none"}, "notes_on_the_results": {"notes": ["The gap with spin–orbit coupling is HSE06's, less the 0.01 eV that the coupling takes from the gap in r²SCAN on this structure."]}, "run_times": {"this_property": ["HSE06 single point with band energies (22 atoms, 3×3×3 k-mesh, bands at 4 k-points): 91 s on 16 vCPUs (Intel Xeon).", "r²SCAN single point, 2 runs (22 atoms): 26 s (3×3×3 k-mesh) and 37 s (80 k-points) on 4 vCPUs (Intel Xeon).", "r²SCAN single point with band energies (22 atoms, 3×3×3 k-mesh, bands at 40 k-points): 13 s on 16 vCPUs (Intel Xeon).", "r²SCAN single point with band energies (22 atoms, 3×3×3 k-mesh, bands at 4 k-points): 29 s on 4 vCPUs (Intel Xeon).", "r²SCAN+SOC single point with band energies (22 atoms, 3×3×3 k-mesh, with a search for the band edges over many further k-points): 2.9 min on 16 vCPUs (Intel Xeon).", "Together these used 80 vCPU-minutes.", "Of these, the runs added for a study of the band edges with spin–orbit coupling (methods run: r²SCAN, r²SCAN+SOC) used 56 vCPU-minutes.", "A calculation may also rest on runs that weren't added for it."]}}